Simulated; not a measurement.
{"formula": "Na2Tl7", "space_group": "P-31m", "property": "relaxed structure and formation energy", "method": {"name": "r²SCAN", "program": "our DFT code", "known_error": "On alloys and other crystals with few anions or none in our tests, it missed measured formation enthalpies by 0.05 eV per atom and volumes by 1.5% on average. Its competing phases and elements may have used any of our builds. Put on one zero, their energies agreed within 0.13 meV per atom in nine of ten, but about one magnetic run in fifty ended in another state."}, "notes": ["A learned potential took the relaxation's first steps, and DFT finished it. No distortion of lower symmetry was looked for, except any that an order of spins or orbitals brings, so the crystal may be unstable against one.", "The values with spin–orbit coupling rest on a further run, with no atom moved. All the others leave it out. In our tests on six compounds, our DFT code and VASP differed by 0.01 eV per atom on average in the coupling's effect on the formation energy.", "The hull is built from a list of measured and predicted phases of these elements, in the same method. Most of those were relaxed by a learned potential and then loosely by DFT, which in a few left the potential's cell as it was.", "Without spin–orbit coupling, which lowers free atoms of Tl, Pb, Bi and Po, the cohesive energy is too high.", "The states at the Fermi level are averaged over about 0.1 eV.", "A label such as Tl1 counts that element's sites, in the structure's order.", "The formation energy is relative to bcc Na and hcp Tl.", "Our list of phases has no other structure of this formula, so none was compared."], "structure": {"cell": {"a": 6.032, "c": 8.197}, "sites": [["Na", "2c", "1/3", "2/3", 0], ["Tl", "1a", 0, 0, 0], ["Tl", "6k", 0.3336, 0, 0.3316]], "relaxed_in": "r²SCAN", "before_relaxation": {"source": "a calculated one from the Alexandria database", "space_group": "P-31m", "cell": {"a": 6.131, "c": 8.357}, "sites": [["Na", "2c", "1/3", "2/3", 0], ["Tl", "1a", 0, 0, 0], ["Tl", "6k", 0.3348, 0, 0.3293]]}}, "values": {"formation_energy_eV_per_atom": -0.066, "energy_above_hull_meV_per_atom": 22, "cohesive_energy_eV_per_atom": 1.93, "band_gap_eV": 0.0, "states_at_fermi_level_per_eV_per_atom": 0.37, "unenhanced_sommerfeld_coefficient_mJ_per_K2_per_mol_of_atoms": 0.88, "density_g_per_cm3": 9.49, "volume_Å3_per_atom": 28.7, "magnetic_order": "none", "formation_energy_with_spin_orbit_eV_per_atom": -0.09, "band_gap_with_spin_orbit_eV": 0.0, "states_at_fermi_level_with_spin_orbit_per_eV_per_atom": 0.35, "dimensions_of_bonding": 3, "is_polar": false, "nearest_neighbours_Å": {"Na–Tl": 3.38, "Tl–Tl": 3.38}, "neighbours": {"Na": "9 Tl (6 at 3.38 and 3 at 3.48 Å) and 3 Na at 3.48 Å [cuboctahedron]", "Tl1": "6 Tl at 3.38 Å and 6 Na at 3.48 Å [cuboctahedron]", "Tl2": "2 Na at 3.38 Å and 10 Tl at 3.38 to 3.48 Å [cuboctahedron]"}, "lowest_mixture_of_other_formulas": [{"formula": "NaTl3", "space_group": "P6_3/mmc", "share_of_atoms": 0.889, "formation_energy_eV_per_atom": -0.1, "structure_is_from": "the Materials Project"}, {"formula": "Tl", "share_of_atoms": 0.111}], "energy_above_that_mixture_meV_per_atom": 22}, "notes_on_the_results": {"notes": ["The relaxed crystal is itself among the listed phases, one from Alexandria.", "No moments survive from a start with parallel spins."]}, "run_times": {"relaxation_and_ground_state": ["The learned potential PET-MAD, first guess at the structure, which DFT may not use (9 atoms): 12 s on 4 vCPUs (Intel Xeon).", "Our DFT code, r²SCAN single point, 4 runs (9 atoms): from 9 s (150 k-points, light settings) to 28 s (48 k-points, spin-polarised) on 4 vCPUs (Intel Xeon), summing to 75 s.", "Our DFT code, r²SCAN relaxation, 2 runs (9 atoms): 5 s (180 k-points, 5 steps) and 13 s (448 k-points, 6 steps) on 16 vCPUs (AMD EPYC).", "Our DFT code, r²SCAN single point with band energies (9 atoms, 245 k-points, bands at 124 k-points): 10 s on 16 vCPUs (Intel Xeon).", "Our DFT code, r²SCAN single point with density of states (9 atoms, 81 k-points, 648-point k-mesh for the density of states): 22 s on 4 vCPUs (Intel Xeon).", "Our DFT code, r²SCAN+SOC single point with density of states (9 atoms, 81 k-points, 648-point k-mesh for the density of states): 18 s on 16 vCPUs (Intel Xeon).", "Together these used 20 vCPU-minutes."]}}